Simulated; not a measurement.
{"formula": "Fe2SnSb2", "space_group": "C2/c", "property": "electric field gradients and quadrupole couplings", "method": {"name": "r²SCAN", "program": "dft", "known_error": "In our tests on 74 crystals, none a known magnet or with a U, 83 quadrupole couplings lay typically 10% from the measured ones, but small ones can be far off, and in four salts with nearly degenerate d orbitals Fe's Mössbauer splittings were mostly 1.6 to 3 times too large."}, "notes": ["The gradients are for atoms at rest. Vzz is the tensor's principal value of largest size. A coupling is the size of eQVzz/h, for the isotope's tabulated quadrupole moment Q (Stone, IAEA, INDC(NDS)-0833, 2021).", "Spin–orbit coupling is left out, which can move the gradients at and beside Sn and Sb. In our tests it moved some heavy elements' by next to nothing, and Bi's in Bi₂Se₃ by over half.", "The gradients are those of the magnetic state, whose order, uneven filling of the orbitals or slight distortion can give a site a gradient or an asymmetry that the structure's symmetry forbids. Where it makes a site's atoms differ, the largest is given. An NQR line leaves out the hyperfine field of that order, which would split it.", "The remaining notes are on the crystal's structure and ground state.", "r²SCAN puts the magnetic metals Cr, Fe and Co too low in energy beside many of their compounds, so one that has been made can seem unstable, most of all where that element is among its competing phases.", "r²SCAN can give a metal moments that are too large, or that the real one lacks, and can choose the wrong order."], "caution": "Some of these results are doubtful; see the notes after them.", "structure": {"cell": {"a": 11.45, "b": 6.902, "c": 6.56, "beta": 125.78}, "sites": [["Fe", "8f", 0.0794, 0.2431, 0.4798], ["Sn", "4e", 0, 0.5947, 0.25], ["Sb", "8f", 0.1742, 0.0828, 0.236]], "relaxed_in": "r²SCAN", "starting_structure": "a calculated one from the Alexandria database"}, "values": {"sites": {"Fe": {"Vzz_1e21_V_per_m2": -4.24, "asymmetry": 0.26}, "Sn": {"Vzz_1e21_V_per_m2": 27.0, "asymmetry": 0.12}, "Sb": {"Vzz_1e21_V_per_m2": 22.7, "asymmetry": 0.22, "Vzz_axis": "at 89° to its shortest bond (to Fe)", "isotope": "121Sb", "quadrupole_coupling_size_MHz": 298, "highest_NQR_line_MHz": 88.6}}}, "ground_state": {"method": "r²SCAN", "program": "dft", "energy_above_hull_meV_per_atom": 175, "magnetic_order": "antiferromagnetic"}, "notes_on_the_results": {"notes": ["By Löwdin's projections, Sb's p orbital along the axis of Vzz holds 1.04 electrons, and the two across it 1.23 each on average. These counts move charge from anions to cations, so they compare only between sites with like neighbours, and to about 0.03 electron. In our tests an imbalance of under 0.2 electron followed the gradient poorly.", "At Fe and Sn, a coarser mesh of k-points may change the gradient by up to a quarter, or by 0.04 × 10²¹ V/m² where it is small."]}, "run_times": {"this_property": ["r²SCAN single point with electric field gradients, 2 runs (10 atoms, spin-polarised): 3.2 min (945 k-points) and 9.7 min (1,872 k-points) on 16 vCPUs.", "r²SCAN single point (10 atoms, 432 k-points, spin-polarised): 2.0 min on 16 vCPUs (AMD EPYC).", "Together these used 4.0 vCPU-hours."]}}